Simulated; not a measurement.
{"formula": "Ba5Se4S", "space_group": "Immm", "property": "lattice thermal conductivity", "of": {"temperature_K": 300}, "method": {"name": "the phonons' Boltzmann equation with three-phonon, four-phonon and isotope scattering, and wave-like tunnelling between branches, on forces from r²SCAN+rVV10", "program": "The DFT code, phono3py 4.13 and FourPhonon 1.3, with our own scripts for the force constants", "known_error": "In our test of r²SCAN near 300 K on 44 crystals that are bonded in three dimensions, it lay typically 13% above single crystals' measured values and 50% above polycrystals', and one in ten was off by a factor of 2."}, "notes": ["Se and S are ordered here on sites with like surroundings, over which a real sample may mix them at random. The conductivity is the ordered model's. Scattering by disorder is left out, so the disordered alloy's may be several times lower, above all where it mixes unlike masses.", "The conductivity is a mean over directions, for the perfect lattice as it is at 0 K, whether or not that survives to this temperature.", "The force constants were fitted to the forces in 128 randomly displaced supercells, with Born charges found by perturbation theory with r²SCAN.", "The strongest bonds set the cubic forces' share, which says little of a loosely held atom.", "The carriers' medians are weighted by the heat that each mode carries, and that of the free path needn't be the product of the other two. These medians follow whichever modes still carry the heat, so more scattering can raise them.", "Branches are counted from the lowest at each wavevector.", "The phonons' mesh has 990 wavevectors, and a listed mode's share of the heat is that of all its equivalent wavevectors together. The modes nearest Γ also stand for the longer waves that the mesh misses, so their shares, and those of the lowest frequencies, depend on the mesh.", "Tunnelling between branches is in the conductivity, and is left out of the shares of the heat and of the medians.", "An element's sites are numbered in the order in which the structure lists them.", "Wavevectors q are in the reciprocal axes of the conventional cell.", "The remaining notes are on the crystal's structure and ground state.", "The gap in r²SCAN+rVV10 is typically 20 to 30% too narrow, by our tests."], "values": {"conductivity_W_per_m_K": 5.6, "conductivity_by_axis_W_per_m_K": {"a": 6.2, "b": 6.0, "c": 4.7}, "isotopically_pure_conductivity_W_per_m_K": 5.7, "conductivity_in_100_nm_grains_W_per_m_K": 3.5, "conductivity_by_axis_within_one_100_nm_grain_W_per_m_K": {"a": 3.8, "b": 3.8, "c": 2.8}, "frequency_below_which_heat_is_carried_in_100_nm_grains_cm-1": {"50%": 59, "90%": 97}, "percent_of_heat_by_the_lowest_three_branches_in_100_nm_grains": 44, "lattice_thermal_diffusivity_mm2_per_s": 4.9, "isochoric_heat_capacity_MJ_per_m3_K": 1.14, "heat_carriers": {"median_free_path_nm": 37, "median_speed_km_per_s": 1.8, "median_lifetime_ps": 20, "percent_of_heat_capacity_that_carries_half_the_heat": 3.1}, "frequency_below_which_heat_is_carried_cm-1": {"50%": 45, "90%": 90}, "percent_of_heat_by_frequency_cm-1": {"0 to 20": 22, "20 to 40": 22, "40 to 60": 24, "60 to 80": 17, "80 to 100": 10, "100 to 120": 3, "over 120": 2}, "percent_of_heat_by_branch": {"1": 32, "2": 16, "3": 12, "4": 7, "5": 4, "6": 4, "7 to 30": 25}, "modes_that_carry_the_most_heat": [{"branch": 1, "at": "q = (1/15, 1/11, 1/3)", "equivalent_wavevectors": 8, "frequency_cm-1": 15, "speed_km_per_s": 1.8, "lifetime_ps": 380, "percent_of_heat": 3.1}, {"branch": 1, "at": "q = (1/15, 0, 0)", "equivalent_wavevectors": 2, "frequency_cm-1": 9, "speed_km_per_s": 1.9, "lifetime_ps": 830, "percent_of_heat": 2.4}, {"branch": 1, "at": "q = (1/15, 0, 1/3)", "equivalent_wavevectors": 4, "frequency_cm-1": 12, "speed_km_per_s": 1.8, "lifetime_ps": 500, "percent_of_heat": 2.2}, {"branch": 2, "at": "q = (1/15, 0, 1/3)", "equivalent_wavevectors": 4, "frequency_cm-1": 12, "speed_km_per_s": 1.8, "lifetime_ps": 460, "percent_of_heat": 2.1}, {"branch": 2, "at": "q = (0, 1/11, 0)", "equivalent_wavevectors": 2, "frequency_cm-1": 8, "speed_km_per_s": 1.8, "lifetime_ps": 700, "percent_of_heat": 1.8}, {"branch": 1, "at": "q = (0, 1/11, 0)", "equivalent_wavevectors": 2, "frequency_cm-1": 8, "speed_km_per_s": 1.8, "lifetime_ps": 700, "percent_of_heat": 1.8}, {"branch": 1, "at": "q = (0, 0, 1/3)", "equivalent_wavevectors": 2, "frequency_cm-1": 9, "speed_km_per_s": 1.8, "lifetime_ps": 620, "percent_of_heat": 1.7}, {"branch": 1, "at": "q = (1/15, 2/11, 1/3)", "equivalent_wavevectors": 8, "frequency_cm-1": 21, "speed_km_per_s": 1.8, "lifetime_ps": 210, "percent_of_heat": 1.4}], "heat_capacity_weighted_anharmonic_linewidth_percent_of_frequency": 1.4, "cubic_forces_at_classical_thermal_displacements_percent_of_harmonic": 20, "four_phonon_percent_of_heat_carrying_phonons_scattering": 11, "tunnelling_percent_of_conductivity": 4}, "structure": {"cell": {"a": 4.64, "b": 6.57, "c": 23.216}, "sites": [["Ba", "2a", 0, 0, 0], ["Ba", "4i", 0, 0, 0.2007], ["Ba", "4i", 0, 0, 0.4036], ["Se", "4j", 0.5, 0, 0.0996], ["Se", "4j", 0.5, 0, 0.3016], ["S", "2d", 0.5, 0, 0.5]], "relaxed_in": "r²SCAN+rVV10", "starting_structure": "a calculated one from the Alexandria database"}, "ground_state": {"method": "r²SCAN+rVV10", "program": "dft", "energy_above_hull_meV_per_atom": 4, "magnetic_order": "none"}, "notes_on_the_results": {"notes": ["The conductivity would be 14% higher without four-phonon scattering, and 1% lower in the relaxation-time approximation.", "Our own correction for the longest sound waves, which phono3py's mesh samples poorly, gives 8% of the conductivity.", "The grains' walls are taken to scatter every phonon. The conductivity in grains includes 0.25 W/(m K) of tunnelling, which was calculated again with the walls' scattering added to the modes' widths. The values by axis within one grain include tunnelling.", "Tunnelling isn't calculated again for the mean values without four-phonon scattering and with one isotope of each element, but is held at 0.25 W/(m K).", "By the fitted force constants, the lowest optical mode at Γ is 51 cm⁻¹, moving the atoms mostly along b, with 64% of its kinetic energy on Ba (46% on Ba3 and 17% on Ba2) and 36% on Se (26% on Se1 and 10% on Se2); and the lowest mode of the waves that double the cell, at the zone-boundary point q = (0, 0, 1), is 26 cm⁻¹, moving the atoms mostly along b, with 64% of its kinetic energy on Ba (47% on Ba2 and 16% on Ba3) and 36% on Se (26% on Se2 and 10% on Se1). Under 40 cm⁻¹ the fit can be off by tens of cm⁻¹, and can hide a weak instability. A mode can be low because its atoms are heavy, so these shares needn't show which atom is held most loosely.", "A separate calculation of its harmonic spectrum, by frozen waves, found no imaginary mode at its own wavevectors."]}, "run_times": {"this_property": ["Drawing of randomly displaced supercells: 1 s on 4 vCPUs (Intel Xeon).", "r²SCAN+rVV10 single point, 132 runs: from 6 s to 25 s (both of those: 30 atoms, 2×2×2 k-mesh) on 16 vCPUs, summing to 33 min.", "r²SCAN DFPT permittivity and Born charges with their ground state (10 atoms, 40 k-points, further k-points of its own for the field's response): 21 s on 16 vCPUs (AMD EPYC).", "phono3py and FourPhonon, phonon Boltzmann transport with three-phonon scattering and randomly sampled four-phonon processes, after a fit of force constants to given forces (10 atoms, 990 three-phonon q-points): 5.1 min on 16 vCPUs (AMD EPYC).", "Together these used 10 vCPU-hours."]}}